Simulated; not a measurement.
{"formula": "KBaNbSe4", "space_group": "P2_1/m", "property": "electric field gradients and quadrupole couplings", "method": {"name": "r²SCAN+rVV10", "program": "dft", "known_error": "In our tests on 74 crystals, 83 quadrupole couplings of various elements lay typically 10% from the measured ones, and within 25% four times in five, though small ones can be far off."}, "notes": ["The gradients are for atoms at rest. Vzz is the tensor's principal value of largest size. A coupling is the size of eQVzz/h, for the isotope's tabulated quadrupole moment Q (Stone, IAEA, INDC(NDS)-0833, 2021). A site's number counts its element's sites in the structure's order.", "The remaining notes are on the crystal's structure and ground state.", "The gap in r²SCAN+rVV10 is typically 20 to 30% too narrow, by our tests."], "caution": "Some of these results are doubtful; see the notes after them.", "structure": {"cell": {"a": 7.315, "b": 7.144, "c": 9.146, "beta": 108.02}, "sites": [["K", "2e", 0.2098, 0.25, 0.4253], ["Ba", "2e", 0.2734, 0.25, 0.9522], ["Nb", "2e", 0.7015, 0.25, 0.7908], ["Se", "2e", 0.8767, 0.25, 0.0615], ["Se", "2e", 0.9099, 0.25, 0.6343], ["Se", "4f", 0.4875, 0.5118, 0.737]], "relaxed_in": "r²SCAN+rVV10", "starting_structure": "a calculated one from the Alexandria database"}, "values": {"sites": {"K": {"Vzz_1e21_V_per_m2": 0.34, "asymmetry": 0.49, "isotope": "39K", "quadrupole_coupling_size_MHz": 0.501, "highest_NQR_line_MHz": 0.26}, "Ba": {"Vzz_1e21_V_per_m2": -5.32, "asymmetry": 0.91, "isotope": "137Ba", "quadrupole_coupling_size_MHz": 30.4, "highest_NQR_line_MHz": 17.1}, "Nb": {"Vzz_1e21_V_per_m2": -3.39, "asymmetry": 0.52, "Vzz_axis": "at 21° to its shortest bond (to Se)", "isotope": "93Nb", "quadrupole_coupling_size_MHz": 26.3, "highest_NQR_line_MHz": 4.28}, "Se1": {"Vzz_1e21_V_per_m2": -1.82, "asymmetry": 0.37}, "Se2": {"Vzz_1e21_V_per_m2": -1.48, "asymmetry": 0.27}, "Se3": {"Vzz_1e21_V_per_m2": -1.49, "asymmetry": 0.68}}}, "ground_state": {"method": "r²SCAN+rVV10", "program": "dft", "energy_above_hull_meV_per_atom": 0, "magnetic_order": "none"}, "notes_on_the_results": {"notes": ["By Löwdin's projections, Nb's d orbitals hold 3.95 electrons, and dxy + dx²−y² − (dxz + dyz)/2 − dz² is −0.07, with z along the axis of Vzz. These counts move charge from anions to cations, so they compare only between sites with like neighbours, and to about 0.03 electron. A positive imbalance makes Vzz more positive, but uneven p orbitals, which aren't counted, often outweigh it.", "Where the asymmetry is near 1, Vzz's sign and axis say little."]}, "run_times": {"this_property": ["r²SCAN+rVV10 single point with electric field gradients (14 atoms, 90 k-points): 15 s on 16 vCPUs (Intel Xeon).", "r²SCAN+rVV10 single point (14 atoms, 90 k-points): 33 s on 16 vCPUs (Intel Xeon).", "Together these used 13 vCPU-minutes."]}}